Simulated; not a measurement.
{"formula": "CsFeP2S7", "space_group": "C2", "property": "relaxed structure and formation energy", "method": {"name": "r²SCAN+rVV10", "program": "dft"}, "notes": ["A learned potential took the relaxation's first steps, and DFT finished it. No distortion of lower symmetry was looked for, except any that an order of spins or orbitals brings, so the crystal may be unstable against one.", "The hull is built from a list of measured and predicted phases of these elements, in the same method. Most of those were relaxed by a learned potential and then loosely by DFT, which in a few left the potential's cell as it was.", "In our tests the cohesive energies of 22 transition metals missed by 0.4 eV per atom on average, and a compound carries its elements' errors in proportion.", "A label such as S1 counts that element's sites, in the structure's order.", "Our list of phases has no other structure of this formula, so none was compared.", "Its gap is called direct or indirect in the zone of the magnetic cell, which is twice as large as the crystal's primitive cell and folds its bands.", "Without a U, the gap in r²SCAN+rVV10 of a compound with moments on an open d shell can be several times too narrow.", "r²SCAN+rVV10 can choose the wrong magnetic order, or give one to a crystal that really has none."], "values": {"formation_energy_eV_per_atom": -0.596, "energy_above_hull_meV_per_atom": 6, "cohesive_energy_eV_per_atom": 3.72, "band_gap_eV": 0.84, "gap_is_direct": false, "least_direct_gap_eV": 0.92, "density_g_per_cm3": 2.88, "volume_Å3_per_atom": 24.87, "magnetic_order": "antiferromagnetic", "kind_of_order_is_decided_in_this_method": true, "net_moment_μB_per_formula_unit": 0.0, "dimensions_of_bonding": 3, "is_polar": true, "nearest_neighbours_Å": {"P–S": 2.01, "Fe–S": 2.44, "Cs–S": 3.5}, "neighbours": {"Cs": "12 S at 3.50 to 4.12 Å [2 more S at 4.59 Å]", "Fe": "6 S (2 at 2.44, 2 at 2.47 and 2 at 2.50 Å) [FeS₆ octahedron, angles 81 to 106°]", "P": "4 S (2 at 2.01, 1 at 2.03 and 1 at 2.15 Å)", "S1": "2 P at 2.15 Å (106° apart) and 2 Cs at 3.50 Å", "S2": "1 P at 2.01 Å, 1 Fe at 2.47 Å (P–S–Fe 114°) and 1 Cs at 3.54 Å", "S3 and S4": "1 P at 2.01 to 2.03 Å, 1 Fe at 2.44 to 2.50 Å (P–S–Fe 85 to 87°) and 2 Cs at 3.69 to 4.12 Å"}, "shortest_distances_of_other_pairs_Å": {"Cs–P": 4.2}, "lowest_mixture_of_other_formulas": [{"formula": "Cs2P2S6", "space_group": "Immm", "share_of_atoms": 0.455, "formation_energy_eV_per_atom": -0.851, "structure_is_from": "the Materials Project"}, {"formula": "FeS2", "space_group": "Pnnm", "share_of_atoms": 0.273, "formation_energy_eV_per_atom": -0.57, "structure_is_from": "the Materials Project"}, {"formula": "P4S9", "space_group": "P2_1/c", "share_of_atoms": 0.148, "formation_energy_eV_per_atom": -0.213, "structure_is_from": "the Materials Project"}, {"formula": "P4S7", "space_group": "P2_1/c", "share_of_atoms": 0.125, "formation_energy_eV_per_atom": -0.223, "structure_is_from": "the Materials Project"}], "energy_above_that_mixture_meV_per_atom": 6}, "structure": {"cell": {"a": 8.627, "b": 9.58, "c": 6.686, "beta": 97.99}, "sites": [["Cs", "2a", 0, 0, 0], ["Fe", "2b", 0, 0.5963, 0.5], ["P", "4c", 0.1974, 0.2447, 0.5784], ["S", "2b", 0, 0.1092, 0.5], ["S", "4c", 0.1325, 0.4143, 0.7237], ["S", "4c", 0.1587, 0.6244, 0.2273], ["S", "4c", 0.1934, 0.7687, 0.6669]], "relaxed_in": "r²SCAN+rVV10", "before_relaxation": {"source": "a calculated one from the Alexandria database", "space_group": "C2", "cell": {"a": 8.612, "b": 9.529, "c": 7.173, "beta": 96.86}, "sites": [["Cs", "2a", 0, 0, 0], ["Fe", "2b", 0, 0.5948, 0.5], ["P", "4c", 0.2007, 0.2461, 0.5676], ["S", "2b", 0, 0.1124, 0.5], ["S", "4c", 0.1375, 0.4259, 0.6905], ["S", "4c", 0.1553, 0.6218, 0.2567], ["S", "4c", 0.1697, 0.7552, 0.6535]]}}, "notes_on_the_results": {"notes": ["Through its 6 S, Fe shares edges with 2 P, and corners with 2 P. Through its 4 S, P shares an edge with 1 Fe, and corners with 1 Fe and 1 P (P–S–P 106°). That count leaves out Cs.", "The formation energy is relative to bcc Cs, ferromagnetic bcc Fe, black P (measured enthalpies usually start from red P or else from white P, which lies higher) and orthorhombic S₈.", "The FeS₂ in the mixture lies 7 meV per atom below its usual form, which is in space group Pa-3 (COD 7700358)."], "on_the_method": {"known_error": "On compounds with a large volume per atom in our tests, it missed measured formation enthalpies by 0.06 eV per atom and volumes by 1.7% on average. Its competing phases and elements may have used any of our builds. Put on one zero, their energies agreed within 0.13 meV per atom in nine of ten, but about one magnetic run in fifty ended in another state."}}, "run_times": {"relaxation_and_ground_state": ["The learned potential PET-OMat, first guess at the structure, which DFT may not use (11 atoms): 18 s on 4 vCPUs (Intel Xeon).", "r²SCAN+rVV10 single point, 2 runs (11 atoms): 19 s (75 k-points, light settings) and 42 s (32 k-points, spin-polarised) on 4 vCPUs (Intel Xeon).", "r²SCAN+rVV10 single point, 35 runs (spin-polarised): from 6 s (11 atoms, 75 k-points, light settings) to 44 s (22 atoms, 84 k-points) on 16 vCPUs, summing to 13 min.", "r²SCAN+rVV10 relaxation, 7 runs (spin-polarised): from 20 s (22 atoms, 45 k-points, 2 steps) to 2.3 min (44 atoms, 24 k-points, 8 steps) on 16 vCPUs, summing to 6.6 min.", "r²SCAN+rVV10 single point with band energies, 3 runs (22 atoms, 84 k-points, spin-polarised): from 26 s (bands at 11 k-points) to 1.9 min (bands at 109 k-points) on 16 vCPUs, summing to 3.1 min.", "Together these used 6.1 vCPU-hours."]}}